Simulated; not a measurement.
{"formula": "Y5Te", "space_group": "P4/mmm", "property": "plasma frequency and Fermi velocity", "method": {"name": "r²SCAN", "program": "The DFT code and BoltzTraP2 26.3.1", "known_error": "In our tests on 28 metals, its plasma frequencies missed the measured ones by 13% in the median and were mostly too high, most of all in the magnets Fe and FeSn, at 1.7 and 2.6 times the measured."}, "notes": ["BoltzTraP2 interpolated the bands from 126 irreducible k-points. The sums over the Fermi surface are at 300 K, without spin–orbit coupling. The plasma frequency is Drude's, unscreened. All electrons are taken to have one mean free path λ, which isn't calculated. Correlations that make electrons heavier are left out.", "These are the figures of the magnetic order that is given, and can change much with that order.", "The remaining notes are on the crystal's structure and ground state.", "r²SCAN can give a metal moments that are too large, or that the real one lacks, and can choose the wrong order."], "structure": {"cell": {"a": 3.887, "c": 12.347}, "sites": [["Y", "1a", 0, 0, 0], ["Y", "2g", 0, 0, 0.3594], ["Y", "2h", 0.5, 0.5, 0.1818], ["Te", "1d", 0.5, 0.5, 0.5]], "relaxed_in": "r²SCAN", "starting_structure": "a calculated one from the Alexandria database"}, "values": {"plasma_frequency_eV": 1.85, "rms_fermi_velocity_1e5_m_per_s": 2.23, "resistivity_times_mean_free_path_1e-16_ohm_m2": 33.5, "lowest_plasma_frequency_eV": 1.64, "highest_plasma_frequency_eV": 1.95, "resistivity_times_mean_free_path_along_best_axis_1e-16_ohm_m2": 30.7, "resistivity_times_mean_free_path_along_worst_axis_1e-16_ohm_m2": 40.9}, "ground_state": {"method": "r²SCAN", "program": "dft", "energy_above_hull_meV_per_atom": 109, "magnetic_order": "antiferromagnetic"}, "notes_on_the_results": {"notes": ["The plasma frequency is 1.95 eV in the ab plane and 1.64 along c, with a root mean square of 1.85. On their own k-mesh, these sums have 0.82 states per eV and atom at the Fermi level.", "The resistivity times λ is 30.7 × 10⁻¹⁶ Ω m² in the ab plane and 40.9 along c, with a harmonic mean of 33.5."]}, "run_times": {"this_property": ["r²SCAN single point with band energies, 3 runs (6 atoms, 486 k-points, spin-polarised): from 12 s (bands at 56 k-points) to 67 s (bands at 320 k-points) on 16 vCPUs, summing to 92 s.", "BoltzTraP2, band interpolation and Boltzmann transport, 2 runs (6 atoms, 10 bands): 3 s (56 irreducible k-points) and 3 s (126 irreducible k-points) on 4 vCPUs (AMD EPYC).", "Together these used 25 vCPU-minutes."]}}